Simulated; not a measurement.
{"formula": "BaSr2Ca6", "space_group": "P4_2/mnm", "property": "relaxed structure and formation energy", "method": {"name": "r²SCAN", "program": "dft", "known_error": "On alloys and other crystals with few anions or none in our tests, it missed measured formation enthalpies by 0.05 eV per atom and volumes by 1.5% on average. Its competing phases and elements may have used any of our builds. Put on one zero, their energies agreed within 0.13 meV per atom in nine of ten, but about one magnetic run in fifty ended in another state."}, "notes": ["A learned potential took the relaxation's first steps, and DFT finished it. No distortion of lower symmetry was looked for, except any that an order of spins or orbitals brings, so the crystal may be unstable against one.", "The hull is built from a list of measured and predicted phases of these elements, in the same method. Most of those were relaxed by a learned potential and then loosely by DFT, which in a few left the potential's cell as it was.", "The states at the Fermi level are averaged over about 0.1 eV.", "A label such as Ca1 counts that element's sites, in the structure's order.", "The formation energy is relative to bcc Ba, fcc Sr (ferromagnetic in r²SCAN, unlike the real metal; the moments lower that metal by about 8 meV per Sr atom) and fcc Ca.", "Our list of phases has no other structure of this formula, so none was compared."], "values": {"formation_energy_eV_per_atom": 0.026, "energy_above_hull_meV_per_atom": 32, "cohesive_energy_eV_per_atom": 1.99, "band_gap_eV": 0.0, "states_at_fermi_level_per_eV_per_atom": 1.31, "unenhanced_sommerfeld_coefficient_mJ_per_K2_per_mol_of_atoms": 3.09, "density_g_per_cm3": 2.11, "volume_Å3_per_atom": 48.37, "magnetic_order": "none", "dimensions_of_bonding": 3, "is_polar": false, "nearest_neighbours_Å": {"Ca–Ca": 3.87, "Sr–Ca": 3.99, "Ba–Sr": 4.15}, "neighbours": {"Ba": "4 Sr at 4.15 Å and 8 Ca (4 at 4.16 and 4 at 4.17 Å) [cuboctahedron]", "Sr": "10 Ca at 3.99 to 4.18 Å and 2 Ba at 4.15 Å [cuboctahedron]", "Ca1": "6 Ca (2 at 3.98 and 4 at 4.16 Å), 4 Sr (2 at 3.99 and 2 at 4.18 Å) and 2 Ba at 4.17 Å [cuboctahedron]", "Ca2": "8 Ca at 3.87 to 4.16 Å, 3 Sr (1 at 4.03 and 2 at 4.14 Å) and 1 Ba at 4.16 Å [cuboctahedron]"}, "lowest_mixture_of_other_formulas": [{"formula": "Ca", "share_of_atoms": 0.564}, {"formula": "Sr2Ca", "space_group": "P-3m1", "share_of_atoms": 0.308, "formation_energy_eV_per_atom": -0.01, "structure_is_from": "our own calculations"}, {"formula": "Ba13Sr2", "space_group": "P-1", "share_of_atoms": 0.128, "formation_energy_eV_per_atom": -0.022, "structure_is_from": "Alexandria"}], "energy_above_that_mixture_meV_per_atom": 32}, "structure": {"cell": {"a": 12.182, "c": 5.867}, "sites": [["Ba", "2a", 0, 0, 0], ["Sr", "4f", 0.3296, 0.3296, 0], ["Ca", "4g", 0.3276, 0.6724, 0], ["Ca", "8i", 0.0014, 0.6588, 0]], "relaxed_in": "r²SCAN", "before_relaxation": {"source": "a calculated one from the Alexandria database", "space_group": "P4_2/mnm", "cell": {"a": 12.071, "c": 5.798}, "sites": [["Ba", "2a", 0, 0, 0], ["Sr", "4f", 0.3279, 0.3279, 0], ["Ca", "4g", 0.3294, 0.6706, 0], ["Ca", "8i", 0.0025, 0.6591, 0]]}}, "notes_on_the_results": {"notes": ["The relaxed crystal is itself among the listed phases, one from Alexandria.", "No moments survive from a start with parallel spins. The first, coarse run had moments, which died in the relaxation."]}, "run_times": {"relaxation_and_ground_state": ["The learned potential PET-MAD, first guess at the structure, which DFT may not use (18 atoms): 11 s on 4 vCPUs (AMD EPYC).", "r²SCAN single point, 2 runs (18 atoms): 26 s (54 k-points, light settings) and 73 s (12 k-points, spin-polarised) on 4 vCPUs (AMD EPYC).", "r²SCAN single point (18 atoms, 54 k-points, spin-polarised, light settings): 23 s on 16 vCPUs (AMD EPYC).", "r²SCAN relaxation, 3 runs (18 atoms): from 17 s (108 k-points, 2 steps) to 81 s (63 k-points, spin-polarised, 5 steps) on 16 vCPUs (AMD EPYC), summing to 2.6 min.", "r²SCAN single point with band energies (18 atoms, 72 k-points, bands at 53 k-points): 36 s on 16 vCPUs (AMD EPYC).", "Together these used 65 vCPU-minutes."]}}